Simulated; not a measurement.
{"formula": "Hf3Ti3NiSb2", "space_group": "P-62m", "property": "Bader charges", "method": {"name": "r²SCAN, with Bader's analysis of the density", "program": "our DFT code", "known_error": "In our tests on over 100 crystals, our DFT code's and VASP's mean charges of an element differed by 0.01 e in the median, and by about 0.3 e at most, in perchlorates, where our DFT code's match a calculation with all the electrons."}, "notes": ["A Bader charge is not an oxidation state: in a salt it's usually smaller, and in an alloy it also counts how the atoms share the space.", "Our own script averages the atoms' charges, and gives any maximum of the density on a bond between two like atoms of a non-metal or metalloid to those atoms.", "Electrons between the atoms, as in an electride, count as an atom's unless the density has a maximum there.", "The values leave out spin–orbit coupling."], "caution": "The crystal's structure or ground state is in some doubt; see the notes after the results.", "structure": {"cell": {"a": 7.348, "c": 3.655}, "sites": [["Hf", "3f", 0.3897, 0, 0], ["Ti", "3g", 0.7688, 0, 0.5], ["Ni", "1a", 0, 0, 0], ["Sb", "2d", "1/3", "2/3", 0.5]], "relaxed_in": "r²SCAN", "starting_structure": "a calculated one from the Open Quantum Materials Database"}, "values": {"mean_charges_e": {"Hf": 1.01, "Ti": 1.01, "Ni": -2.25, "Sb": -1.91}, "mean_basin_volumes_Å3": {"Hf": 17.6, "Ti": 12.7, "Ni": 21.1, "Sb": 29.5}}, "ground_state": {"method": "r²SCAN", "program": "our DFT code", "energy_above_hull_meV_per_atom": 0, "magnetic_order": "antiferromagnetic", "kind_of_order_is_decided_in_this_method": false}, "notes_on_the_results": {"notes": ["The remaining notes are on the crystal's structure and ground state.", "The magnetic order is undecided, since the lowest states are too close to rank with confidence. Only some starts reach its moments, and DFT often gives such a metal moments that the real one lacks, so this one's may not be real."]}, "run_times": {"this_property": ["Our DFT code, r²SCAN single point with Bader charges (18 atoms, 512 k-points, spin-polarised): 3.7 min on 16 vCPUs (AMD EPYC)."]}}